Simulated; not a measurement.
{"formula": "Ca2IrSn8", "space_group": "P4/mmm", "property": "electric field gradients and quadrupole couplings", "method": {"name": "r²SCAN", "program": "dft", "known_error": "These runs use's own PAW data, which differ from the ground state's."}, "notes": ["The gradients are for atoms at rest. Vzz is the tensor's principal value of largest size. A coupling is the size of eQVzz/h, for the isotope's tabulated quadrupole moment Q (Stone, IAEA, INDC(NDS)-0833, 2021). A site's number counts its element's sites in the structure's order.", "Spin–orbit coupling is left out, which can move the gradients at and beside Ir and Sn. In our tests it moved some heavy elements' by next to nothing, and Bi's in Bi₂Se₃ by over half.", "The remaining notes are on the crystal's structure and ground state.", "r²SCAN puts grey tin, the reference for Sn, about 0.1 eV per atom too far below white tin, the metal (against the real difference in Mehl et al., arXiv:2010.07168). So a metal's formation energy can be about 0.1 eV too high for each Sn atom, as our fit to measured intermetallics also finds, with a wide scatter. That changes its energy above the hull only where elemental Sn is a competing phase."], "caution": "Some of these results are doubtful; see the notes after them.", "values": {"sites": {"Ca": {"Vzz_1e21_V_per_m2": 0.66, "asymmetry": 0.0, "isotope": "43Ca", "quadrupole_coupling_size_MHz": 0.653, "highest_NQR_line_MHz": 0.14}, "Ir": {"Vzz_1e21_V_per_m2": 5.13, "asymmetry": 0.0, "Vzz_axis": "along c", "isotope": "191Ir", "quadrupole_coupling_size_MHz": 101, "highest_NQR_line_MHz": 50.6}, "Sn1": {"Vzz_1e21_V_per_m2": 11.9, "asymmetry": 0.06}, "Sn2": {"Vzz_1e21_V_per_m2": 13.5, "asymmetry": 0.0}, "Sn3": {"Vzz_1e21_V_per_m2": 18.2, "asymmetry": 0.14}}}, "structure": {"cell": {"a": 4.692, "c": 12.58}, "sites": [["Ca", "2g", 0, 0, 0.3069], ["Ir", "1a", 0, 0, 0], ["Sn", "2e", 0, 0.5, 0.5], ["Sn", "2h", 0.5, 0.5, 0.3044], ["Sn", "4i", 0, 0.5, 0.1209]], "relaxed_in": "r²SCAN", "starting_structure": "a calculated one from the Alexandria database"}, "ground_state": {"method": "r²SCAN", "program": "dft", "energy_above_hull_meV_per_atom": 85, "magnetic_order": "none"}, "notes_on_the_results": {"notes": ["By Löwdin's projections in the DFT code, Ir's d orbitals hold 8.21 electrons, and dxy + dx²−y² − (dxz + dyz)/2 − dz² is −0.05, with z along the axis of Vzz. These counts move charge from anions to cations, so they compare only between sites with like neighbours, and to about 0.03 electron. A positive imbalance makes Vzz more positive, but uneven p orbitals, which aren't counted, often outweigh it.", "The gradient at Ir is less sure than the known error says.", "At Ca, Sn1, Sn2 and Sn3, a coarser mesh of k-points may change the gradient by up to a quarter, or by 0.04 × 10²¹ V/m² where it is small."]}, "run_times": {"this_property": ["r²SCAN single point with electric field gradients (11 atoms, 726 k-points): 69 s on 4 vCPUs (Intel Xeon).", "r²SCAN single point with electric field gradients on a coarser k-mesh as a check (11 atoms, 324 k-points): 59 s on 4 vCPUs (Intel Xeon).", "r²SCAN single point (11 atoms, 324 k-points): 44 s on 4 vCPUs (Intel Xeon).", "Together these used 11 vCPU-minutes."]}}